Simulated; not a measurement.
{"formula": "RhAs2", "space_group": "P2_1/c", "property": "point defect", "of": {"defect": "Sn on As's site", "site": ["As", "4e", 0.3434, 0.6274, 0.1311]}, "method": {"name": "HSE06 supercell at one k-point, with the atoms held where r²SCAN left them after a search in PBEsol, and corrected for its size", "program": "VASP 6.6.1, with our DFT code for the band gap and the permittivities, and pydefect 0.10.1 for the correction", "known_error": "Only two deep acceptors' levels were checked, which were 0.06 and 0.13 eV deeper than measured."}, "notes": ["This method can miss carriers that trap themselves on low-spin Co in its oxides, so it may miss one on Rh here, and a shallow level may in truth be deep.", "Only the nearest neighbours are listed, so longer bonds may be left out.", "A shallow level's depth isn't the hybrid's own, since the model takes its mass and permittivity from the study in r²SCAN."], "caution": "Some of these results are doubtful; see the notes after them.", "structure": {"cell": {"a": 6.092, "b": 6.106, "c": 6.178, "beta": 114.17}, "sites": [["Rh", "4e", 0.2278, 0.0009, 0.2114], ["As", "4e", 0.1614, 0.1291, 0.8182], ["As", "4e", 0.3434, 0.6274, 0.1311]], "relaxed_in": "r²SCAN", "starting_structure": "a calculated one from the Materials Project"}, "values": {"host_band_gap_eV": 0.72, "stable_charges": [0, -1], "transition_levels": [{"charges": "0/-1", "above_valence_band_eV": 0.0, "below_conduction_band_eV": 0.72, "kind": "shallow acceptor"}]}, "ground_state": {"method": "r²SCAN", "program": "our DFT code", "energy_above_hull_meV_per_atom": 0, "magnetic_order": "none"}, "notes_on_the_results": {"notes": ["Charges from +1 to −1 were calculated, in a supercell of 72 atoms whose images lie 11.3 Å apart. There, at one mean-value k-point, away from Γ, VASP relaxed seven defect structures with PBEsol, and then, with r²SCAN, the best at each charge that the defect held. A relaxation stops, often at its first step in the second functional, once it is predicted to gain under 4 meV more in the first or 8 meV in the second, and that gain is counted. One that runs out of steps may have up to 50 meV left. The size correction (after Kumagai and Oba) uses a static permittivity of 28 to 30 by axis, from our DFT code's perturbation theory with r²SCAN. That functional gives this crystal a direct gap of only 0.54 eV, so the permittivity is a rough one, from a coarse k-mesh that avoids the points of high symmetry. Of two sites it is on the one that is lowest at a charge of −1, by 0.18 eV in PBEsol. Its other charges were started only there, and on another site its levels may differ.", "VASP then ran HSE06 on two of the defect's structures and on the perfect cell, with the atoms held. Those are the states that were stable in r²SCAN or might become so, and the hybrid hasn't tested any other charge. The valence-band top is the perfect cell's highest level, moved by r²SCAN's step from its k-point to the true top, and the gap of 0.7 eV is HSE06's by our DFT code.", "As the Fermi level rises through the gap, the defect's charge goes from 0 to −1. (0/−1) is shallow: no deeper state of its hole was found, and a hydrogen-like model with a calculated band mass of 0.48 free-electron masses binds it by under 0.01 eV. No positive state was found to be stable in the gap.", "Counting from the valence-band top, the study from r²SCAN's energies, in the same gap, has (0/−1) shallow, under 0.01 eV from the valence-band top by a hydrogen-like model.", "At a charge of −1, it has 3 Rh at 2.57 to 2.63 Å and 1 As at 2.59 Å, where As had 1 As at 2.46 Å and 3 Rh at 2.51 Å.", "In HSE06 some of the charge is in a band at a charge of 0, so that state is left out.", "These further numbers aren't settled. A state at a charge of 0 isn't counted, since some of the charge is in a band. If it is counted, then by HSE06's own states, at 0 and −1, (0/−1) lies 0.09 eV above the valence-band top. The energy of so spread a hole depends on the cell. At its one k-point, the perfect crystal's highest filled level lies 0.18 eV below the valence-band top, and the hole gains up to 0.10 eV by exchange with itself.", "The remaining notes are on the crystal's structure and ground state.", "An estimate puts this formula's other structure higher. It rests on a stored DFT result in ABINIT's r²SCAN, shifted by a fit to the scale of our DFT code's r²SCAN. Only the shift depends on a structure that a learned potential relaxed.", "In r²SCAN, a gap as narrow as this crystal's is often half the real one, or less."]}, "run_times": {"this_property": ["Our DFT code, r²SCAN single point (12 atoms, 48 k-points): 6 s on 4 vCPUs (AMD EPYC).", "Our DFT code, HSE06 single point with band energies (12 atoms, 72 k-points, bands at 7 k-points): 2.9 min on 16 vCPUs (AMD EPYC).", "Our DFT code, r²SCAN single point with band energies (12 atoms, 96 k-points, bands at 4 k-points): 9 s on 4 vCPUs (AMD EPYC).", "Our DFT code, r²SCAN DFPT permittivity and Born charges with their ground state (12 atoms, 40 k-points): 3.3 min on 16 vCPUs (AMD EPYC).", "Our DFT code, r²SCAN DFPT Γ-point phonons with their ground state (12 atoms, 40 k-points): 11 min on 16 vCPUs (AMD EPYC).", "pydefect, finite-size charge corrections, 7 runs: 3 to 4 s each on 4 vCPUs (AMD EPYC), summing to 22 s.", "Its runs, timed or not, include those on the perfect crystal, and the semilocal search for the defect's structures."]}}